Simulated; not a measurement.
{"formula": "BaZnAsF", "space_group": "P4/nmm", "property": "lattice thermal conductivity", "of": {"temperature_K": 300}, "method": {"name": "the phonons' Boltzmann equation with three-phonon, four-phonon and isotope scattering, and wave-like tunnelling between branches, on forces from r²SCAN", "program": "The DFT code, phono3py 4.13 and FourPhonon 1.3, with our own scripts for the force constants", "known_error": "In our test of r²SCAN near 300 K on 44 crystals that are bonded in three dimensions, it lay typically 13% above single crystals' measured values and 50% above polycrystals', and one in ten was off by a factor of 2."}, "notes": ["The crystal is taken as perfectly ordered, and any mixing of its elements on one kind of site, as in a solid solution, would usually lower the conductivity, and greatly if their masses differ widely.", "The conductivity is a mean over directions, for the perfect lattice as it is at 0 K, whether or not that survives to this temperature.", "The force constants were fitted to the forces in 90 randomly displaced supercells, with Born charges found by perturbation theory with r²SCAN.", "The strongest bonds set the cubic forces' share, which says little of a loosely held atom.", "The carriers' medians are weighted by the heat that each mode carries, and that of the free path needn't be the product of the other two. These medians follow whichever modes still carry the heat, so more scattering can raise them.", "Branches are counted from the lowest at each wavevector.", "The phonons' mesh has 1,183 wavevectors, and a listed mode's share of the heat is that of all its equivalent wavevectors together. The modes nearest Γ also stand for the longer waves that the mesh misses, so their shares, and those of the lowest frequencies, depend on the mesh.", "Tunnelling between branches is in the conductivity, and is left out of the shares of the heat and of the medians.", "The grains' walls are taken to scatter every phonon. The values by axis within one grain have the bulk crystal's tunnelling.", "Wavevectors q are in the reciprocal axes of the conventional cell."], "caution": "Some of these results are doubtful; see the notes after them.", "structure": {"origin_choice": 2, "cell": {"a": 4.234, "c": 9.566}, "sites": [["Ba", "2c", 0.25, 0.25, 0.3366], ["Zn", "2a", 0.75, 0.25, 0], ["As", "2c", 0.25, 0.25, 0.8455], ["F", "2b", 0.75, 0.25, 0.5]], "relaxed_in": "r²SCAN", "starting_structure": "a calculated one from the Materials Project"}, "values": {"conductivity_W_per_m_K": 4.1, "conductivity_by_axis_W_per_m_K": {"a": 4.6, "b": 4.6, "c": 3.2}, "isotopically_pure_conductivity_W_per_m_K": 4.1, "conductivity_in_100_nm_grains_W_per_m_K": 2.9, "conductivity_by_axis_within_one_100_nm_grain_W_per_m_K": {"a": 3.4, "b": 3.4, "c": 1.9}, "frequency_below_which_heat_is_carried_in_100_nm_grains_cm-1": {"50%": 62, "90%": 164}, "percent_of_heat_by_the_lowest_three_branches_in_100_nm_grains": 57, "lattice_thermal_diffusivity_mm2_per_s": 2.2, "isochoric_heat_capacity_MJ_per_m3_K": 1.84, "heat_carriers": {"median_free_path_nm": 24, "median_speed_km_per_s": 2.0, "median_lifetime_ps": 10, "percent_of_heat_capacity_that_carries_half_the_heat": 1.9}, "frequency_below_which_heat_is_carried_cm-1": {"50%": 51, "90%": 109}, "percent_of_heat_by_frequency_cm-1": {"0 to 25": 17, "25 to 50": 32, "50 to 75": 26, "75 to 100": 13, "100 to 125": 4, "125 to 150": 1, "150 to 175": 1, "175 to 200": 1, "200 to 225": 2, "over 225": 4}, "percent_of_heat_by_branch": {"1": 22, "2": 17, "3": 28, "4": 5, "5": 5, "6": 4, "7 to 24": 18}, "modes_that_carry_the_most_heat": [{"branch": 3, "at": "q = (1/13, 0, 0)", "equivalent_wavevectors": 4, "frequency_cm-1": 26, "speed_km_per_s": 4.3, "lifetime_ps": 69, "percent_of_heat": 5.2}, {"branch": 3, "at": "q = (0, 0, 1/7)", "equivalent_wavevectors": 2, "frequency_cm-1": 18, "speed_km_per_s": 3.6, "lifetime_ps": 260, "percent_of_heat": 5.2}, {"branch": 1, "at": "q = (1/13, 0, 1/7)", "equivalent_wavevectors": 8, "frequency_cm-1": 16, "speed_km_per_s": 2.0, "lifetime_ps": 95, "percent_of_heat": 2.6}, {"branch": 3, "at": "q = (1/13, 0, 1/7)", "equivalent_wavevectors": 8, "frequency_cm-1": 33, "speed_km_per_s": 4.1, "lifetime_ps": 21, "percent_of_heat": 2.4}, {"branch": 1, "at": "q = (1/13, 0, 0)", "equivalent_wavevectors": 4, "frequency_cm-1": 12, "speed_km_per_s": 2.0, "lifetime_ps": 110, "percent_of_heat": 2.0}, {"branch": 3, "at": "q = (1/13, 1/13, 0)", "equivalent_wavevectors": 4, "frequency_cm-1": 34, "speed_km_per_s": 3.9, "lifetime_ps": 36, "percent_of_heat": 1.8}, {"branch": 2, "at": "q = (1/13, 1/13, 1/7)", "equivalent_wavevectors": 8, "frequency_cm-1": 25, "speed_km_per_s": 2.5, "lifetime_ps": 38, "percent_of_heat": 1.4}, {"branch": 3, "at": "q = (1/13, 1/13, 1/7)", "equivalent_wavevectors": 8, "frequency_cm-1": 39, "speed_km_per_s": 3.8, "lifetime_ps": 14, "percent_of_heat": 1.2}], "heat_capacity_weighted_anharmonic_linewidth_percent_of_frequency": 2.3, "cubic_forces_at_classical_thermal_displacements_percent_of_harmonic": 23, "four_phonon_percent_of_heat_carrying_phonons_scattering": 7, "tunnelling_percent_of_conductivity": 3}, "ground_state": {"method": "r²SCAN", "program": "dft", "energy_above_hull_meV_per_atom": 0, "magnetic_order": "none"}, "notes_on_the_results": {"notes": ["The conductivity would be 8% higher without four-phonon scattering, and 1% lower in the relaxation-time approximation.", "Our own correction for the longest sound waves, which phono3py's mesh samples poorly, gives 10% of the conductivity.", "Tunnelling isn't calculated again for the mean values without four-phonon scattering, with one isotope of each element and in grains, but is held at 0.14 W/(m K).", "By the fitted force constants, the lowest optical mode at Γ is 65 cm⁻¹, moving the atoms mostly perpendicular to c, with 53% of its kinetic energy on As, 25% on Ba and 22% on Zn; and the lowest mode of the waves that double the cell, at Z, is 37 cm⁻¹, moving the atoms mostly perpendicular to c, with 71% of its kinetic energy on Ba and 16% on As. Under 40 cm⁻¹ the fit can be off by tens of cm⁻¹, and can hide a weak instability.", "A separate calculation of its harmonic spectrum, by frozen waves, found no imaginary mode at its own wavevectors.", "The remaining notes are on the crystal's structure and ground state.", "At its size, the gap in r²SCAN is typically 20 to 40% too narrow, by our tests, and can be under half the real one."]}, "run_times": {"this_property": ["Drawing of randomly displaced supercells: 1 s on 4 vCPUs (AMD EPYC).", "r²SCAN single point, 52 runs: from 8 s (40 atoms, 2×2×2 k-mesh) to 24 s (40 atoms, 3×3×3 k-mesh) on 16 vCPUs (AMD EPYC), summing to 9.6 min.", "r²SCAN single point, 42 runs: from 13 s (24 atoms, 12 k-points) to 25 s (32 atoms, 12 k-points) on 4 vCPUs (AMD EPYC), summing to 14 min.", "r²SCAN DFPT permittivity and Born charges with their ground state (8 atoms, 256 k-points, further k-points of its own for the field's response): 53 s on 16 vCPUs (AMD EPYC).", "phono3py and FourPhonon, phonon Boltzmann transport with three-phonon scattering and randomly sampled four-phonon processes, after a fit of force constants to given forces (8 atoms, 1,183 three-phonon q-points): 2.0 min on 16 vCPUs (Intel Xeon).", "Together these used 4.2 vCPU-hours."]}}